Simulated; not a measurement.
{"formula": "Na(H2S)(SeH)", "space_group": "C2/m", "property": "band gap", "method": {"name": "HSE06, without phonons or spin–orbit coupling, but for the values that name the coupling", "program": "dft", "known_error": "In our tests on crystals other than halides to which it gave 4 to 6 eV, HSE06 missed 14 measured band gaps by 0.4 eV on average, nearly always too narrow, and 28 edges of absorption by as much, either way."}, "structure": {"cell": {"a": 10.873, "b": 11.009, "c": 4.944, "beta": 111.56}, "sites": [["Na", "4g", 0, 0.1658, 0], ["H", "4i", 0.245, 0, 0.9173], ["H", "8j", 0.1009, 0.3677, 0.5986], ["Se", "4i", 0.2209, 0, 0.1908], ["S", "4h", 0, 0.2832, 0.5]], "relaxed_in": "r²SCAN+rVV10", "starting_structure": "a calculated one, made by putting other elements into a structure from the Materials Project or the Crystallography Open Database and relaxing it with the learned potential PET-OMat"}, "values": {"band_gap_eV": 4.06, "gap_type": "direct", "valence_top_at": "Γ", "conduction_bottom_at": "Γ", "least_direct_gap_eV": 4.06, "band_gap_with_spin_orbit_eV": 4.02}, "ground_state": {"method": "r²SCAN+rVV10", "program": "dft", "energy_above_hull_meV_per_atom": 54, "band_gap_eV": 3.43, "magnetic_order": "none"}, "notes_on_the_results": {"notes": ["The gap with spin–orbit coupling is HSE06's, less the 0.04 eV that the coupling takes from the gap in r²SCAN on this structure."]}, "run_times": {"this_property": ["HSE06 single point with band energies (12 atoms, 24 k-points, bands at 3 k-points): 13 s on 16 vCPUs (Intel Xeon).", "r²SCAN single point, 2 runs (12 atoms): 4 s (36 k-points) and 9 s (144 k-points) on 4 vCPUs (AMD EPYC).", "r²SCAN single point with band energies (12 atoms, 36 k-points, bands at 64 k-points): 8 s on 16 vCPUs (Intel Xeon).", "r²SCAN single point with band energies (12 atoms, 36 k-points, bands at 27 k-points): 5 s on 4 vCPUs (AMD EPYC).", "r²SCAN+SOC single point with band energies (12 atoms, 36 k-points, with a search for the band edges over many further k-points): 11 s on 16 vCPUs (Intel Xeon).", "Together these used 9.7 vCPU-minutes.", "Of these, the runs added for a study of the band edges with spin–orbit coupling (methods run: r²SCAN, r²SCAN+SOC) used 6.3 vCPU-minutes.", "A calculation may also rest on runs that weren't added for it."]}}